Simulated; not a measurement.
{"step": "RuCp2* → Ru(Cp)* + (Cp)*", "covered_by": "O*, 15 in the cell, or 8.9 a nm²", "abbreviations": {"Cp": "cyclopentadienyl, C5H5"}, "face": "Ru(10-15)", "about": "Part of a network of reactions for the thermal atomic layer deposition of Ru on itself. The slab was cut from the crystal at rev-vdW-DF2's lattice (a = 2.711, c = 4.276 Å), and is 7.2 Å thick, with its lowest 50% of atoms held. It has narrow (0001) terraces, between steps of both close-packed sorts. In rev-vdW-DF2's tests of this slab with Cl, CO and an adatom, a finer k-mesh than the energies' moved an energy of adsorption by up to 0.01 eV (0.6%), a wider cell (where the site was the same) by 0.01 eV (0.6%), and more held layers by 0.13 eV (7.0%), where the percentages are of those energies' mean size.", "method": "Plane-wave PAW DFT in our DFT code. rev-vdW-DF2 made the structures and vibrations, from starts that learned potentials proposed, and r²SCAN+rVV10, optB88-vdW and RPBE are single points on those structures. optB88-vdW is close kin to rev-vdW-DF2, so their agreement shows little. RPBE has no dispersion, so it binds large fragments too weakly, to the slab and to each other. A star marks what is adsorbed. Energies are electronic, with no zero-point energy unless they say so. PET-MAD ran with D3 dispersion. The slab is Ru100, with its lowest 50 atoms held, in a cell of 1.69 nm² by 25 Å, with a dipole correction. Its k-mesh is 2×2 shifted for structures and 2×2 shifted for energies, which are extrapolated from a Gaussian smearing of 0.2 eV. Each energy had a search for lower electronic states. rev-vdW-DF2's also tested for a magnet, and the other methods have spin only where it found one. In a bond or a structure the slab's atoms are marked (s) and the layer's (l), and z is from the slab's highest atom under the layer alone. Atoms count as bonded within 1.22 times the sum of their covalent radii plus 0.1 Å, and hollows of different stacking aren't told apart. Wavenumbers are with the slab held still, so by the reduced mass the stretch of a bond to one of its atoms is too low, by up to about half where that atom is much the lighter. The layer is held still too, so the stretch of a heavy atom's bond to one of its light atoms can be several times too low. The layer's copies are spectators, and whatever the equation names is added to them. Every structure has that same count, which stay whole on the slab but are arranged anew, and its energy is taken against the layer alone, as its own search arranged it, which needn't be the lowest way. What is added can squeeze the spectators into the rest of a small cell, which can cost more than on a wide face at this coverage. Only a metal atom that is added, bare or in a complex, may bond to spectators, and not if one of its ligands is their like. Any other bond to one counts as another species, and so as another step. Whether such a layer would form, or last at a process's temperature, isn't tested here. Each reactant and product is at its lowest found, in a cell of its own with the whole layer. But RuCp2* was sought by landing the free molecule, so a lower form may lie behind a barrier. A path may pass through such a form, and the values still count from the given one.", "the_layer_alone_in_rev-vdW-DF2": {"copies_by_their_bonds": {"O to 3 Ru": 12, "O to 2 Ru": 3}}, "search": "The learned potential PET-MAD began 32 scans, tried tops in 112 further arrangements of the spectators, and refined the lowest. Another search began from a low pose of RuCp2* that DFT had relaxed. DFT tried only the lowest few paths, and a lower one may exist. Moves between sites, of the spectators too, are taken to be faster than the step.", "known_errors": ["Against 15 barriers of small molecules on Ru, Rh, Ir and NiAl, derived from measurements (three are those of functionals that match molecular beams, one of them RPBE), the mean absolute error was 0.41 eV (46% of the mean size) in rev-vdW-DF2, 0.50 (55%) in r²SCAN+rVV10, 0.35 (39%) in optB88-vdW and 0.16 (18%) in RPBE. On average rev-vdW-DF2 put the 7 from the gas 0.56 eV (77%) too low, the 5 splittings on the surface 0.29 eV (31%) too low and the 3 recombinations 0.28 eV (22%) too high. In rev-vdW-DF2, 29 differences between them of over 0.2 eV (0.87 on average) were 58% off, and 86% had the right sign. So rev-vdW-DF2 missed our pass mark (0.2 eV and 25%, with differences under 50% off and 85% right in sign). RPBE met it. Trends between faces are barely tested. No measured case had a halogen, a precursor or a large ligand, or was on Mo or a silicide.", "In all 26 whole reactions that were checked against tabulated enthalpies (of metal halides, carbonyls and RuO₄), all four methods put the way from the gaseous precursor to the film too far uphill, by a mean 1.6 to 1.9 eV a molecule (47% to 57% of the mean size). Their spread doesn't show this error, and how it's shared among the steps is unknown.", "That check is of clean faces. Among spectators only two values were checked, water's binding among O on Ru and CO's barrier to burning among O on Rh (with 0.44 of a layer, against the measured 0.5), and the mean absolute error was 0.18 eV (20% of the mean size) in rev-vdW-DF2, 0.33 (37%) in r²SCAN+rVV10, 0.18 (21%) in optB88-vdW and 0.27 (30%) in RPBE. These are too few for a pass.", "A lower arrangement may exist. A fragment that is no step's reactant has seldom had such a start.", "Of 161 random states and tops on covered faces, a search twice as long from another seed found one lower by over 0.1 eV for 29 (18%), by 1.12 eV at most, and only a higher one for 25. It found one for 1 of the 2 that had none.", "In 14 random cases with no spin in the narrower cells, VASP's r²SCAN+rVV10 gave the saddles' heights over their two ends within 0.008 eV of this program's on average (1.0% of their mean size), and 0.04 eV at worst."], "outcome": "The top is a saddle that was converged on DFT's forces, with a negative curvature along its mode. DFT relaxations from its two sides gave the structures before and after it. Those could stop at 0.05 eV/Å, so either may be a shelf and no true minimum.", "top_above_the_reactants_eV": {"covered": {"rev-vdW-DF2": 0.47, "r²SCAN+rVV10": 0.55, "optB88-vdW": 0.4, "RPBE": 0.42, "range": "0.15 eV, 33% of their mean size (0.15 eV without RPBE)"}, "clean": {"rev-vdW-DF2": 0.09, "r²SCAN+rVV10": 0.02, "optB88-vdW": 0.21, "RPBE": 0.13}}, "top_above_the_free_molecule_eV": {"covered": {"r²SCAN+rVV10": -2.36, "optB88-vdW": -1.79, "RPBE": 1.57, "signs": "differ, but only by RPBE's"}, "clean": {"rev-vdW-DF2": -3.32, "r²SCAN+rVV10": -3.77, "optB88-vdW": -3.08, "RPBE": -0.46}}, "rise_of_the_top_from_the_clean_face_eV": {"r²SCAN+rVV10": 1.41, "optB88-vdW": 1.29, "RPBE": 2.03, "signs": "agree"}, "entrance": "PET-MAD pressed the molecule through the layer onto the slab and lifted it off in several ways, and DFT relaxed only the highest point of the lowest one or two, with the height of its centre held and springs that keep its bonds from stretching far, which can raise it. A point whose layer then moved by over 0.8 Å is passed over, so the easiest way in may be lower. It lay 3.7 Å from the slab, and at -0.45 eV against the free molecule in rev-vdW-DF2. So no clear barrier over the gas was seen, but the potential may hide one further in.", "rates": {"about": "By transition-state theory, at kT/h over the highest in free energy of the top and the two sides, with no tunnelling, diffusion or count of equivalent paths. Where two fragments meet, a constant is per site, and is to be multiplied by both coverages. The adsorbate's atoms vibrate harmonically on a rigid slab, with imaginary modes and those under 50 cm⁻¹ raised to that, which understates the entropy of what is loosely bound. They leave out the layer's own vibrations and the entropy of its arrangements. The products apart have no energy here, so no rise to them is counted.", "°C": [200, 300, 400], "forward": {"rev-vdW-DF2_zero_point_change_to_the_top_eV": -0.06, "rev-vdW-DF2_prefactor_over_the_top_at_300_°C_per_s": "3.6e+13", "log10_rate_constant_per_s": {"rev-vdW-DF2": [9.1, 9.9, 10.5], "r²SCAN+rVV10": [8.3, 9.2, 9.9], "optB88-vdW": [9.9, 10.6, 11.1], "RPBE": [9.6, 10.4, 10.9], "range": [1.6, 1.4, 1.2], "range_without_RPBE": [1.6, 1.4, 1.2]}}, "from_the_gas": {"about": "Of an ideal gas that is trapped at every collision, and then either leaves or takes this step, on 15 sites a nm². It assumes a free way to where the path begins, which may be a ready hole in the layer, so the real chance may be orders of magnitude lower.", "collisions_per_site_and_s_at_10_Pa": [5300.0, 4800.0, 4500.0], "log10_chance_per_collision_if_the_way_in_is_free": {"rev-vdW-DF2": [0.0, 0.0, 0.0], "r²SCAN+rVV10": [0.0, 0.0, 0.0], "optB88-vdW": [0.0, 0.0, 0.0], "RPBE": [-20.0, -17.1, -15.1], "range": [20.0, 17.1, 15.1], "range_without_RPBE": [0.0, 0.0, 0.0]}}}, "in_rev-vdW-DF2": {"apart": {"RuCp2*": "Ru to 5 Ru; C to 1 Ru (×6); C to 2 Ru"}, "along_the_path": {"before": {"eV_against_the_top_on_the_structures_mesh": -0.46, "parting_Ru1–C14_Å": 2.15, "bonded": "Ru to 5 Ru; C to 1 Ru (×6); C to 2 Ru"}, "top": {"eV_against_the_top_on_the_structures_mesh": 0.0, "parting_Ru1–C14_Å": 2.83, "bonded": "Ru to 5 Ru; C to 1 Ru (×6)"}, "after": {"eV_against_the_top_on_the_structures_mesh": -0.07, "parting_Ru1–C14_Å": 3.37, "bonded": "Ru to 5 Ru; C to 1 Ru (×5)"}}, "at_the_top": {"bonds_to_the_slab_Å": {"Ru1–Ru(s)": [2.53, 2.55, 2.58, 2.59, 2.6], "C2–Ru(s)": [2.31], "C10–Ru(s)": [2.25], "C12–Ru(s)": [2.35], "C16–Ru(s)": [2.46], "C18–Ru(s)": [2.39], "C20–Ru(s)": [2.33]}, "own_bonds_Å": {"C2–C4": 1.43, "Ru1–C6": 2.46, "C4–C6": 1.41, "Ru1–C8": 2.25, "C6–C8": 1.44, "C2–C10": 1.46, "C8–C10": 1.46, "C12–C14": 1.42, "C14–C16": 1.43, "C16–C18": 1.43, "C12–C20": 1.46, "C18–C20": 1.47}, "bader_charge_e": -0.04, "bader_charges_e": {"Ru1": 0.21, "C2": -0.15, "C4": -0.02, "C6": -0.1, "C8": -0.14, "C10": -0.11, "C12": -0.14, "C14": -0.07, "C16": -0.08, "C18": -0.1, "C20": -0.17}, "work_function_eV": {"the_layer_alone": 5.91, "with_it": 5.12}, "wavenumbers_cm-1": "53i 85 92 109 123 130 134 148 162 168 182 188 264 269 291 522 556 561 582 653 669 694 720 741 758 767 793 801 806 842 857 873 889 938 943 971 973 1020 1023 1034 1039 1055 1058 1193 1219 1257 1283 1296 1313 1350 1367 1371 1376 2832 3022 3038 3039 3051 3071 3092 3106 3118 3137", "to_the_nearest_spectators_Å": ["H13–O(l) 2.10", "H3–O(l) 2.34", "H5–O(l) 2.48"], "structure_Å": "Ru1 0.00 0.00 0.49; C2 -0.58 3.39 1.79; H3 -0.66 4.43 2.13; C4 -1.68 2.49 1.90; H5 -2.73 2.76 1.81; C6 -1.21 1.21 2.26; H7 -1.87 0.37 2.53; C8 0.23 1.24 2.36; H9 0.84 0.60 3.00; C10 0.64 2.60 2.01; H11 1.56 3.04 2.39; C12 0.18 -3.44 1.32; H13 -0.85 -3.62 1.65; C14 0.92 -2.33 1.80; H15 0.48 -1.51 2.37; C16 2.31 -2.69 1.85; H17 3.06 -2.16 2.43; C18 2.45 -4.01 1.31; H19 3.25 -4.69 1.60; C20 1.12 -4.51 0.97; H21 0.87 -5.55 1.29; Ru(s) -0.72 1.15 -1.64; Ru(s) 0.62 -1.31 -1.66; Ru(s) -1.93 -1.14 -0.81; Ru(s) 1.16 2.22 -0.15; Ru(s) 2.44 -0.27 -0.17; Ru(s) -0.04 4.45 -0.19; Ru(s) -0.63 -3.53 -0.89; Ru(s) 3.75 -2.63 -0.15; Ru(s) 0.61 -5.80 -0.90; O(l) -2.70 -4.53 1.27; O(l) 0.18 6.15 0.79; O(l) -4.06 0.82 1.01"}}, "notes": ["In RPBE the reactant lies above the free molecule at this structure, so barriers and rates from that state mean little there."], "doubts": ["Some of these results are doubtful; see the notes after them."], "notes_on_the_results": {"doubts": ["RuCp2* has a ring that lies on the surface, and holds its Ru by only one carbon, so it's well on the way to splitting.", "In rev-vdW-DF2 1 of 2 starts of RuCp2* on the clean face didn't stay as they were."]}, "run_times": ["a search for a fragment's layers with the learned potential PET-MAD (140 atoms): 4,876 s on 16 vCPUs (AMD EPYC).", "anneals by molecular dynamics, and relaxations with a learned potential, and not DFT (115 atoms): 141 s on one shared H100.", "relaxations with a learned potential, and not DFT (115 atoms): 2 s on one shared H100.", "rev-vdW-DF2 relaxation of a slab in our DFT code, 5 runs (115 atoms): 128 to 586 s each on 16 vCPUs (AMD EPYC, Intel Xeon).", "rev-vdW-DF2 single point on a slab in our DFT code, with a search for lower electronic states, 4 runs (115 to 136 atoms): 98 to 1,432 s each on 16 vCPUs (AMD EPYC, Intel Xeon).", "a search for a fragment's poses with the learned potential PET-MAD (121 atoms): 1,152 s on 16 vCPUs (AMD EPYC).", "a search for a step's saddles with the learned potential PET-MAD, 3 runs (121 to 136 atoms): 3,336 to 5,044 s each on 16 vCPUs (AMD EPYC, Intel Xeon).", "a search for a fragment's poses among spectators with the learned potential PET-MAD (136 atoms): 2,129 s on 16 vCPUs (Intel Xeon).", "rev-vdW-DF2 search for a saddle and its ends in our DFT code, with the learned potential PET-MAD choosing the steps, 2 runs (136 atoms): 1,910 to 3,941 s each on 16 vCPUs (AMD EPYC, Intel Xeon).", "r²SCAN+rVV10 single point on a slab in our DFT code, with a search for lower electronic states, 2 runs (115 to 136 atoms): 382 to 477 s each on 16 vCPUs (AMD EPYC).", "optB88-vdW single point on a slab in our DFT code, with a search for lower electronic states, 2 runs (115 to 136 atoms): 102 to 198 s each on 16 vCPUs (AMD EPYC, Intel Xeon).", "RPBE single point on a slab in our DFT code, with a search for lower electronic states, 2 runs (115 to 136 atoms): 58 to 146 s each on 16 vCPUs (AMD EPYC, Intel Xeon).", "rev-vdW-DF2 force constants of an adsorbate by finite differences in our DFT code, 4 runs (136 atoms): 1,186 to 2,100 s each on 16 vCPUs (AMD EPYC, Intel Xeon)."]}